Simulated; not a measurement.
{"formula": "La2H4S", "space_group": "R-3m", "property": "effective masses", "method": {"name": "r²SCAN without spin–orbit coupling or phonons, as the bare bands' conductivity masses, averaged over each edge's carriers at 300 K", "program": "The DFT code and BoltzTraP2 26.3.1", "known_error": "In our tests against HSE06 with spin–orbit coupling, r²SCAN's mean masses were 8% off for the electrons of 12 semiconductors and 13% off for the holes of nine, which were mostly too light."}, "notes": ["A carrier's mass is the harmonic mean over directions.", "The distance to the next band is the least at one k-point, among the states within 0.1 eV of the edge.", "Coordinates of k are in the reciprocal axes of the conventional cell.", "The remaining notes are on the crystal's structure and ground state.", "The gap in r²SCAN is typically 20 to 30% too narrow, by our tests."], "caution": "Some of these results are doubtful; see the notes after them.", "values": {"electron_mass_mₑ": 1.1, "electron_masses_by_direction_mₑ": {"in the ab plane": 3.8, "along c": 0.45}, "electron_density_of_states_mass_mₑ": 3.2, "effective_density_of_conduction_states_at_300_K_per_cm3": 1.4e+20, "conduction_bottom_at": "Γ", "distance_to_the_next_conduction_band_eV": 0.27, "hole_mass_mₑ": 0.46, "hole_masses_by_direction_mₑ": {"in the ab plane": 0.31, "along c": 5.5}, "hole_density_of_states_mass_mₑ": 0.67, "effective_density_of_valence_states_at_300_K_per_cm3": 1.4e+19, "valence_top_at": "Γ", "distance_to_the_next_valence_band_eV": 1.0}, "structure": {"cell": {"a": 4.017, "c": 22.106}, "sites": [["La", "6c", 0, 0, 0.2457], ["H", "6c", 0, 0, 0.1359], ["H", "6c", 0, 0, 0.431], ["S", "3a", 0, 0, 0]], "relaxed_in": "r²SCAN", "starting_structure": "a calculated one from the Alexandria database"}, "ground_state": {"method": "r²SCAN", "program": "dft", "energy_above_hull_meV_per_atom": 0, "magnetic_order": "none"}, "notes_on_the_results": {"notes": ["HSE06 puts the conduction bottom near k = (0.1, 0.1, 0), so the electrons' masses may differ from these."]}, "run_times": {"this_property": ["r²SCAN single point with band energies, 6 runs (7 atoms, 100 k-points): from 4 s (bands at 74 k-points) to 10 s (bands at 320 k-points) on 4 vCPUs (AMD EPYC), summing to 43 s.", "BoltzTraP2, band interpolation and Boltzmann transport (7 atoms, 4 bands, 642 irreducible k-points): 33 s on 4 vCPUs (Intel Xeon).", "Together these used 5.1 vCPU-minutes."]}}